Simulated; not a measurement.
{"formula": "Cd3P2", "space_group": "P4_2/nmc", "property": "relaxed structure and ground state", "method": {"name": "AM05", "program": "VASP 6.6.1", "in_general": "The crystal is relaxed with density functional theory in VASP, a plane-wave PAW code, using AM05, a GGA functional, with spin. DFT starts from a learned potential's guess (PET-MAD or PET-OMat) where that lies near the starting structure, and from the starting structure too where the guess goes far. A few collinear magnetic orders are tried wherever a moment survives, and the relaxation keeps the starting symmetry unless such an order lowers it. All this is at 0 K, for perfectly ordered crystals, without zero-point energy, spin–orbit coupling, a Hubbard U or long-range dispersion forces. VASP gives the energies, forces and stresses, and our own optimiser moves the atoms and the cell, with the stress corrected for the finite cutoff.", "caveats": ["This is the tetragonal Cd₃P₂, of the Zn₃P₂ type. It has also been described as cubic."]}, "values": {"volume_Å3_per_atom": 23.21, "density_g_per_cm3": 5.71, "formation_energy_eV_per_atom": -0.046, "band_gap_eV": 0.0, "magnetic_order": "none"}, "structure": {"origin_choice": 2, "cell": {"a": 8.709, "c": 12.237}, "sites": [["Cd", "8g", 0.25, 0.036, 0.1321], ["Cd", "8g", 0.25, 0.5056, 0.3976], ["Cd", "8g", 0.25, 0.5337, 0.8534], ["P", "4c", 0.75, 0.25, 0.0054], ["P", "4d", 0.25, 0.25, 0.4915], ["P", "8f", 0.0065, 0.9935, 0.25]], "relaxed_in": "AM05", "starting_structure": "a calculated one from the Materials Project", "before_relaxation": {"space_group": "P4_2/nmc", "origin_choice": 2, "cell": {"a": 8.803, "c": 12.35}, "sites": [["Cd", "8g", 0.25, 0.0389, 0.1323], ["Cd", "8g", 0.25, 0.5069, 0.4002], ["Cd", "8g", 0.25, 0.5353, 0.8505], ["P", "4c", 0.75, 0.25, 0.0078], ["P", "4d", 0.25, 0.25, 0.4909], ["P", "8f", 0.0075, 0.9925, 0.25]]}}, "notes_on_the_results": {"notes": ["Relaxed Cd₃P₂: space group P4_2/nmc, 40 atoms in the primitive cell, 23.21 Å³ per atom, 5.71 g/cm³", "Neighbours: Cd1 has 4 P (1 at 2.54, 2 at 2.59 and 1 at 3.01 Å) and 3 Cd (1 at 3.27 and 2 at 3.30 Å) [CdP₄ tetrahedron, uneven bonds, angles 101 to 119°]. Cd2 has 4 P (1 at 2.50, 1 at 2.51 and 2 at 2.79 Å) and 5 Cd (1 at 3.27, 2 at 3.30 and 2 at 3.37 Å) [CdP₄ tetrahedron, uneven bonds, angles 99 to 121°]. Cd3 has 4 P (1 at 2.56, 2 at 2.59 and 1 at 2.99 Å) [CdP₄ tetrahedron, uneven bonds, angles 99 to 119°]. P1 has 6 Cd (2 at 2.50, 2 at 2.56 and 2 at 3.01 Å). P2 has 6 Cd (2 at 2.51, 2 at 2.54 and 2 at 2.99 Å). P3 has 6 Cd (4 at 2.59 and 2 at 2.79 Å).", "Formation energy: −0.046 eV per atom, from hcp Cd (space group P6_3/mmc) and black P (space group Cmce; measured enthalpies usually start from red P or else from white P, which lies higher).", "Magnetism: no moments. No lower state came from starting with parallel spins.", "Band gap (AM05): none, or under 0.05 eV, as the valence and conduction bands touch or nearly do. They are at most 0.03 eV apart, and the search goes no further. The density of states at the Fermi level, averaged over about 0.1 eV, is under 0.02 per eV per atom."]}, "run_times": {"this_calculation": ["The learned potential PET-MAD, first guess at the structure, which DFT may not use (40 atoms): 13 s on 4 vCPUs (AMD EPYC).", "VASP, AM05 single point, 4 runs (40 atoms): from 2.5 min (8 k-points, spin-polarised, light settings) to 7.4 min (36 k-points, spin-polarised, light settings) on 32 vCPUs, summing to 17 min.", "The learned potential PET-OMat, finite-difference Hessian to precondition DFT's relaxation (40 atoms): 10 s on 4 vCPUs (AMD EPYC).", "VASP, AM05 relaxation (40 atoms, 36 k-points, 4 steps): 17 min on 32 vCPUs (Intel Xeon).", "VASP, AM05 single point with band energies (40 atoms, 64 k-points, bands at 108 k-points): 33 min on 32 vCPUs (Intel Xeon).", "Together these used 36 vCPU-hours."]}}